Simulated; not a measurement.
{"material": "amorphous Hf₂La₂O₇ on GaAs", "family": "amorphous insulators on silicon, germanium and other cubic channels", "design": {"channel": "GaAs", "host": "Hf", "guest": "La", "share": 0.5, "nitrogen": 0}, "what": "one periodic stack of amorphous Hf₂La₂O₇ and GaAs(001), with two interfaces", "formula": "Ga48Hf22La22As40O89", "method": "A stack is periodic, with two abrupt interfaces on GaAs(001), and has no native oxide, interlayer, hydrogen or fixed charge. Both of the channel's faces end in Ga. The insulator has just enough extra anions to take the electrons of the faces' cut bonds. The insulator was melted and quenched between the faces by the learned potential PET-MAD, with every mass set to 25 u, under restraints that keep the channel whole, its back bonds free of anions, the anions apart and the film unpolarised. Then r²SCAN relaxed it for up to about eight steps at one k-point, with the channel's inner planes held, and lined up the two sides by the potentials at their atoms. The insulator's edges are medians over 6 cells of the glass alone, which PET-MAD quenched and r²SCAN relaxed. They are from PBE0 with 1/ε∞ of exact exchange, in one snapshot of PET-MAD's zero-point and 300 K vibrations. The channel's edges are HSE06's at r²SCAN's lattice, with the valence edge raised as spin–orbit coupling raises r²SCAN's. The code is our DFT code, but for the channel's lattice and spin–orbit shift and the glass's ε∞, which are VASP's.", "check_against_measurements": {"summary": "This method failed its check, against internal photoemission from one group on 12 channels and photoemission from seven groups on silicon. Between channels, a change in the insulator's conduction edge over the channel's valence edge was 0.68 eV off (root mean square), where 0.5 was allowed and predicting no change gives 0.70. A change of insulator was 0.69 eV off for electrons, against 0.64, and 0.87 for holes, against 0.92. Without silica, both were about twice as far off as predicting no change. Against internal photoemission, the conduction edges of insulators other than silica lay 0.5 eV too low on silicon, on average, and 0.5 eV too high on germanium. Barriers for holes were 0.7 eV too high on average, and Al₂O₃'s and HfO₂'s on silicon 0.9 to 2.3 eV too high. Nine of the alloy channels weren't compared, SiGe among them. The channel's gap, which the barrier for electrons subtracts, is unchecked, as are the density, the permittivity and the bonds.", "properties": {}}, "caveats": ["The potential feels no long-range field, and it sets where the ions near the interface end up, and so the interface's dipole. Melting eight pairs again in r²SCAN moved their mean barriers by up to 0.7 eV, and the standard errors leave that out.", "A stack has a gap if r²SCAN gives it over 0.3 eV at its one k-point. The others are averaged in, and the mean is unsound if they are the majority.", "By our own rule, a cell is partly crystallised if its cations' strongest Bragg peak is over half a perfect crystal's. Glassy ones have 0.15 to 0.4 of it, and some lie between.", "The hybrid's gaps of these glasses can miss those of real films by about 2 eV either way. Silica's is 9.9 eV against a measured 8.9 (Afanas'ev and Stesmans, 2000)."], "against_photoemission": "This very pair wasn't compared. In the check's AlLaO₃ on GaAs, the insulator's conduction edge over the channel's valence edge is 0.48 eV above one group's measured value, and the barrier for holes is 0.13 eV below what follows from that group's gap of the insulator. This design may miss by another amount.", "this_stack": {"electron_barrier_ev": 2.186, "hole_barrier_ev": 2.346, "r2scan_gap_at_one_k_point_ev": 1.817}, "mean_of_all_stacks": {"electron_barrier_ev": 1.934, "hole_barrier_ev": 2.599, "percent_with_a_gap": 100.0}, "partly_crystallised": false, "strongest_bragg_peak_of_the_cations": 0.294, "mean_atom_of_the_channel_faces": {"bonds_to_insulator_anions": 1.938, "bonds_to_insulator_cations": 0.062, "bonds_along_the_face": 0.0, "share_with_under_four_bonds": 0.125}, "largest_force_left_ev_angstrom": 0.039, "quench_ps": 14.1, "structure_from_learned_potential": {"lattice_angstrom": [[11.336, 0.0, 0.0], [0.0, 11.336, 0.0], [0.0, 0.0, 31.715]], "sites_fractional": [["Ga", 0.9751, 0.0028, 0.4556], ["Ga", 0.2876, 0.2757, 0.4543], ["Ga", 0.9899, 0.4871, 0.4487], ["Ga", 0.2693, 0.7757, 0.4374], ["Ga", 0.5194, 0.0104, 0.4377], ["Ga", 0.7839, 0.2699, 0.4434], ["Ga", 0.4802, 0.4991, 0.4522], ["Ga", 0.7927, 0.7632, 0.4515], ["As", 0.1344, 0.3712, 0.407], ["As", 0.3788, 0.1338, 0.4028], ["As", 0.1154, 0.8887, 0.4062], ["As", 0.3746, 0.6231, 0.401], ["As", 0.6273, 0.3856, 0.4073], ["As", 0.8826, 0.1255, 0.4003], ["As", 0.6374, 0.8648, 0.4039], ["As", 0.8868, 0.6279, 0.4023], ["Ga", 0.0086, 0.2529, 0.3582], ["Ga", 0.2501, 0.0047, 0.3584], ["Ga", 0.0047, 0.7534, 0.3575], ["Ga", 0.2457, 0.4967, 0.3579], ["Ga", 0.508, 0.2583, 0.3584], ["Ga", 0.7514, 0.0007, 0.3574], ["Ga", 0.5035, 0.7513, 0.3572], ["Ga", 0.7512, 0.5054, 0.3592], ["As", 0.125, 0.125, 0.3128], ["As", 0.375, 0.375, 0.3128], ["As", 0.125, 0.625, 0.3128], ["As", 0.375, 0.875, 0.3128], ["As", 0.625, 0.125, 0.3128], ["As", 0.875, 0.375, 0.3128], ["As", 0.625, 0.625, 0.3128], ["As", 0.875, 0.875, 0.3128], ["Ga", 0.0, 0.0, 0.2681], ["Ga", 0.25, 0.25, 0.2681], ["Ga", 0.0, 0.5, 0.2681], ["Ga", 0.25, 0.75, 0.2681], ["Ga", 0.5, 0.0, 0.2681], ["Ga", 0.75, 0.25, 0.2681], ["Ga", 0.5, 0.5, 0.2681], ["Ga", 0.75, 0.75, 0.2681], ["As", 0.125, 0.375, 0.2234], ["As", 0.375, 0.125, 0.2234], ["As", 0.125, 0.875, 0.2234], ["As", 0.375, 0.625, 0.2234], ["As", 0.625, 0.375, 0.2234], ["As", 0.875, 0.125, 0.2234], ["As", 0.625, 0.875, 0.2234], ["As", 0.875, 0.625, 0.2234], ["Ga", 0.0, 0.25, 0.1787], ["Ga", 0.25, 0.0, 0.1787], ["Ga", 0.0, 0.75, 0.1787], ["Ga", 0.25, 0.5, 0.1787], ["Ga", 0.5, 0.25, 0.1787], ["Ga", 0.75, 0.0, 0.1787], ["Ga", 0.5, 0.75, 0.1787], ["Ga", 0.75, 0.5, 0.1787], ["As", 0.125, 0.125, 0.134], ["As", 0.375, 0.375, 0.134], ["As", 0.125, 0.625, 0.134], ["As", 0.375, 0.875, 0.134], ["As", 0.625, 0.125, 0.134], ["As", 0.875, 0.375, 0.134], ["As", 0.625, 0.625, 0.134], ["As", 0.875, 0.875, 0.134], ["Ga", 0.9974, 0.0022, 0.0889], ["Ga", 0.2506, 0.2501, 0.09], ["Ga", 0.9934, 0.5079, 0.0884], ["Ga", 0.2477, 0.7514, 0.0917], ["Ga", 0.5069, 0.9946, 0.0895], ["Ga", 0.7509, 0.2487, 0.0894], ["Ga", 0.5013, 0.497, 0.0882], ["Ga", 0.7498, 0.7507, 0.0869], ["As", 0.1245, 0.3805, 0.0456], ["As", 0.3766, 0.1192, 0.0454], ["As", 0.1308, 0.8735, 0.0448], ["As", 0.3638, 0.6246, 0.0467], ["As", 0.6325, 0.3792, 0.0413], ["As", 0.8571, 0.1085, 0.0454], ["As", 0.6346, 0.8829, 0.0415], ["As", 0.8757, 0.6325, 0.0378], ["Ga", 0.9726, 0.2575, 0.0133], ["Ga", 0.2761, 0.9702, 0.9998], ["Ga", 0.024, 0.7524, 0.994], ["Ga", 0.2149, 0.5393, 0.9997], ["Ga", 0.5284, 0.2212, 0.0049], ["Ga", 0.7304, 0.007, 0.9769], ["Ga", 0.4846, 0.761, 0.0084], ["Ga", 0.7768, 0.4816, 0.9923], ["O", 0.9675, 0.0405, 0.6578], ["O", 0.9838, 0.4572, 0.7583], ["La", 0.7265, 0.015, 0.5241], ["Hf", 0.354, 0.4711, 0.7032], ["O", 0.7347, 0.3872, 0.8207], ["O", 0.3223, 0.8446, 0.5723], ["O", 0.1667, 0.8284, 0.659], ["O", 0.7997, 0.5366, 0.7092], ["La", 0.8919, 0.5565, 0.8107], ["O", 0.376, 0.6482, 0.6977], ["O", 0.6014, 0.6815, 0.7572], ["O", 0.1569, 0.3628, 0.5615], ["Hf", 0.2545, 0.5881, 0.8124], ["O", 0.0359, 0.2017, 0.9613], ["La", 0.1331, 0.3191, 0.6464], ["O", 0.2026, 0.089, 0.5801], ["O", 0.8847, 0.3774, 0.4705], ["O", 0.1017, 0.6244, 0.9714], ["O", 0.4711, 0.1376, 0.6792], ["O", 0.225, 0.1245, 0.6822], ["O", 0.2496, 0.6112, 0.8751], ["O", 0.445, 0.8329, 0.6517], ["O", 0.3408, 0.8347, 0.4836], ["O", 0.6958, 0.0717, 0.8078], ["O", 0.9761, 0.1465, 0.8821], ["La", 0.215, 0.1587, 0.8405], ["O", 0.4001, 0.886, 0.9751], ["Hf", 0.4975, 0.7659, 0.709], ["O", 0.7432, 0.5327, 0.9382], ["O", 0.1371, 0.8652, 0.7561], ["O", 0.0663, 0.5613, 0.4914], ["Hf", 0.7688, 0.9049, 0.7969], ["O", 0.2362, 0.5247, 0.7488], ["O", 0.7178, 0.8951, 0.7348], ["O", 0.5343, 0.0383, 0.4929], ["O", 0.4373, 0.5383, 0.8243], ["O", 0.0653, 0.6595, 0.5971], ["O", 0.5919, 0.8689, 0.8166], ["La", 0.3581, 0.0206, 0.5297], ["Hf", 0.5571, 0.1649, 0.62], ["O", 0.4307, 0.9155, 0.7318], ["Hf", 0.7683, 0.7114, 0.7193], ["O", 0.2053, 0.2887, 0.8956], ["O", 0.695, 0.0836, 0.6551], ["Hf", 0.5185, 0.0377, 0.8262], ["O", 0.6813, 0.6075, 0.8535], ["La", 0.8764, 0.5597, 0.629], ["O", 0.9003, 0.3879, 0.8855], ["La", 0.9867, 0.8555, 0.6212], ["O", 0.0622, 0.2183, 0.7952], ["Hf", 0.0975, 0.5327, 0.5505], ["O", 0.978, 0.8489, 0.949], ["O", 0.8542, 0.9023, 0.4745], ["La", 0.4221, 0.4362, 0.5572], ["O", 0.8506, 0.3036, 0.6514], ["Hf", 0.5125, 0.8622, 0.9238], ["O", 0.4898, 0.0283, 0.5919], ["O", 0.245, 0.3309, 0.7094], ["La", 0.289, 0.683, 0.6245], ["Hf", 0.5368, 0.6944, 0.8182], ["O", 0.3891, 0.3843, 0.4786], ["O", 0.4905, 0.1376, 0.7707], ["La", 0.8022, 0.338, 0.5413], ["O", 0.5489, 0.3924, 0.8897], ["Hf", 0.0346, 0.0148, 0.9279], ["La", 0.8629, 0.2046, 0.816], ["La", 0.2421, 0.2542, 0.961], ["O", 0.747, 0.1885, 0.4918], ["Hf", 0.1078, 0.1877, 0.5427], ["O", 0.9355, 0.4748, 0.5683], ["O", 0.1139, 0.9648, 0.8757], ["La", 0.6531, 0.0975, 0.7247], ["Hf", 0.6532, 0.6364, 0.542], ["O", 0.3632, 0.7384, 0.7925], ["Hf", 0.7167, 0.4403, 0.8812], ["O", 0.274, 0.6009, 0.5498], ["O", 0.0226, 0.0787, 0.5028], ["O", 0.8607, 0.7388, 0.7749], ["O", 0.1964, 0.037, 0.9557], ["O", 0.7528, 0.6961, 0.5903], ["O", 0.6785, 0.8784, 0.9425], ["Hf", 0.8867, 0.2405, 0.924], ["O", 0.9612, 0.6411, 0.8721], ["O", 0.2462, 0.0744, 0.7611], ["La", 0.3085, 0.9886, 0.6407], ["O", 0.5697, 0.8104, 0.5392], ["O", 0.7028, 0.1834, 0.5811], ["Hf", 0.1364, 0.3583, 0.7645], ["O", 0.25, 0.1859, 0.5006], ["O", 0.7211, 0.2483, 0.8987], ["O", 0.4851, 0.6388, 0.5833], ["O", 0.4975, 0.596, 0.4994], ["O", 0.7952, 0.2488, 0.7436], ["O", 0.8231, 0.9673, 0.5908], ["La", 0.0865, 0.6771, 0.7217], ["Hf", 0.3031, 0.9048, 0.7731], ["La", 0.032, 0.8368, 0.8299], ["O", 0.0344, 0.2675, 0.7138], ["O", 0.6176, 0.1243, 0.9694], ["O", 0.4695, 0.1994, 0.8524], ["O", 0.7531, 0.6658, 0.4937], ["Hf", 0.5524, 0.2047, 0.9091], ["O", 0.1003, 0.6677, 0.7957], ["Hf", 0.8474, 0.1313, 0.623], ["O", 0.8349, 0.8519, 0.8536], ["La", 0.5093, 0.3498, 0.8013], ["O", 0.4486, 0.2656, 0.9548], ["O", 0.6443, 0.4628, 0.5532], ["La", 0.6196, 0.8465, 0.6128], ["La", 0.8109, 0.7337, 0.911], ["O", 0.1438, 0.4471, 0.824], ["O", 0.8712, 0.351, 0.9791], ["O", 0.2735, 0.4666, 0.9525], ["O", 0.0262, 0.4805, 0.6713], ["La", 0.0542, 0.0608, 0.7276], ["O", 0.4808, 0.7494, 0.8781], ["O", 0.855, 0.0639, 0.9454], ["La", 0.0997, 0.4909, 0.8981], ["O", 0.4711, 0.3593, 0.7272], ["O", 0.302, 0.2902, 0.7866], ["O", 0.9585, 0.2052, 0.5785], ["Hf", 0.4029, 0.7288, 0.5331], ["O", 0.5169, 0.6957, 0.9566], ["La", 0.4263, 0.5567, 0.9101], ["Hf", 0.352, 0.1894, 0.7274], ["O", 0.9113, 0.743, 0.6797], ["O", 0.5309, 0.0226, 0.8932], ["O", 0.2944, 0.4735, 0.6439], ["O", 0.6442, 0.7331, 0.6747], ["O", 0.3516, 0.9778, 0.8276], ["O", 0.9201, 0.9982, 0.7879], ["Hf", 0.8861, 0.3694, 0.7096], ["O", 0.4523, 0.288, 0.6009]]}, "structure_after_r2scan": {"lattice_angstrom": [[11.336, 0.0, 0.0], [0.0, 11.336, 0.0], [0.0, 0.0, 31.715]], "sites_fractional": [["Ga", 0.9701, 0.0042, 0.4548], ["Ga", 0.286, 0.2679, 0.4538], ["Ga", 0.9835, 0.4849, 0.4483], ["Ga", 0.2657, 0.772, 0.4361], ["Ga", 0.5146, 0.0064, 0.4367], ["Ga", 0.7801, 0.2656, 0.4426], ["Ga", 0.4767, 0.4935, 0.4506], ["Ga", 0.7897, 0.7643, 0.4499], ["As", 0.1316, 0.3692, 0.4075], ["As", 0.3768, 0.1315, 0.4013], ["As", 0.1134, 0.8879, 0.4057], ["As", 0.3725, 0.6208, 0.3998], ["As", 0.6254, 0.383, 0.4066], ["As", 0.8807, 0.1249, 0.3989], ["As", 0.6354, 0.8639, 0.4028], ["As", 0.8847, 0.6273, 0.4016], ["Ga", 0.0084, 0.2529, 0.3582], ["Ga", 0.2485, 0.0024, 0.3581], ["Ga", 0.0042, 0.7524, 0.3574], ["Ga", 0.243, 0.4941, 0.3579], ["Ga", 0.5072, 0.2571, 0.3581], ["Ga", 0.7502, 0.9998, 0.3571], ["Ga", 0.5016, 0.7497, 0.357], ["Ga", 0.7501, 0.504, 0.3592], ["As", 0.125, 0.125, 0.3128], ["As", 0.375, 0.375, 0.3128], ["As", 0.125, 0.625, 0.3128], ["As", 0.375, 0.875, 0.3128], ["As", 0.625, 0.125, 0.3128], ["As", 0.875, 0.375, 0.3128], ["As", 0.625, 0.625, 0.3128], ["As", 0.875, 0.875, 0.3128], ["Ga", 0.0, 0.0, 0.2681], ["Ga", 0.25, 0.25, 0.2681], ["Ga", 0.0, 0.5, 0.2681], ["Ga", 0.25, 0.75, 0.2681], ["Ga", 0.5, 0.0, 0.2681], ["Ga", 0.75, 0.25, 0.2681], ["Ga", 0.5, 0.5, 0.2681], ["Ga", 0.75, 0.75, 0.2681], ["As", 0.125, 0.375, 0.2234], ["As", 0.375, 0.125, 0.2234], ["As", 0.125, 0.875, 0.2234], ["As", 0.375, 0.625, 0.2234], ["As", 0.625, 0.375, 0.2234], ["As", 0.875, 0.125, 0.2234], ["As", 0.625, 0.875, 0.2234], ["As", 0.875, 0.625, 0.2234], ["Ga", 0.0, 0.25, 0.1787], ["Ga", 0.25, 0.0, 0.1787], ["Ga", 0.0, 0.75, 0.1787], ["Ga", 0.25, 0.5, 0.1787], ["Ga", 0.5, 0.25, 0.1787], ["Ga", 0.75, 0.0, 0.1787], ["Ga", 0.5, 0.75, 0.1787], ["Ga", 0.75, 0.5, 0.1787], ["As", 0.125, 0.125, 0.134], ["As", 0.375, 0.375, 0.134], ["As", 0.125, 0.625, 0.134], ["As", 0.375, 0.875, 0.134], ["As", 0.625, 0.125, 0.134], ["As", 0.875, 0.375, 0.134], ["As", 0.625, 0.625, 0.134], ["As", 0.875, 0.875, 0.134], ["Ga", 0.9965, 0.0029, 0.0888], ["Ga", 0.2498, 0.2502, 0.0898], ["Ga", 0.9921, 0.508, 0.0883], ["Ga", 0.2473, 0.7512, 0.0914], ["Ga", 0.5062, 0.9946, 0.0895], ["Ga", 0.7506, 0.2484, 0.0891], ["Ga", 0.5006, 0.497, 0.0881], ["Ga", 0.7493, 0.7505, 0.0867], ["As", 0.1209, 0.3786, 0.0458], ["As", 0.3732, 0.1167, 0.0458], ["As", 0.1273, 0.8722, 0.045], ["As", 0.3614, 0.6218, 0.0465], ["As", 0.6288, 0.3762, 0.0411], ["As", 0.8547, 0.1066, 0.0451], ["As", 0.6317, 0.881, 0.0411], ["As", 0.8723, 0.6296, 0.0377], ["Ga", 0.969, 0.256, 0.0124], ["Ga", 0.2722, 0.968, 0.9999], ["Ga", 0.0199, 0.7498, 0.9942], ["Ga", 0.2106, 0.536, 0.0001], ["Ga", 0.5237, 0.2181, 0.0048], ["Ga", 0.7235, 0.0024, 0.9761], ["Ga", 0.4812, 0.7583, 0.0079], ["Ga", 0.7707, 0.4778, 0.9918], ["O", 0.9599, 0.0308, 0.658], ["O", 0.9669, 0.4413, 0.7587], ["La", 0.7182, 0.0085, 0.5246], ["Hf", 0.3407, 0.4565, 0.7011], ["O", 0.7235, 0.3777, 0.8201], ["O", 0.3177, 0.8334, 0.571], ["O", 0.1549, 0.8148, 0.6593], ["O", 0.7851, 0.5232, 0.707], ["La", 0.8926, 0.5461, 0.8126], ["O", 0.363, 0.6336, 0.6971], ["O", 0.5899, 0.6719, 0.7567], ["O", 0.1557, 0.3551, 0.5592], ["Hf", 0.2454, 0.5766, 0.8111], ["O", 0.0301, 0.1993, 0.9607], ["La", 0.11, 0.3153, 0.6459], ["O", 0.2039, 0.0797, 0.5791], ["O", 0.8779, 0.3753, 0.469], ["O", 0.0983, 0.6223, 0.9721], ["O", 0.4593, 0.1239, 0.6778], ["O", 0.2155, 0.1095, 0.6832], ["O", 0.2433, 0.601, 0.8737], ["O", 0.4322, 0.8172, 0.6509], ["O", 0.3389, 0.8287, 0.4821], ["O", 0.6874, 0.0611, 0.8075], ["O", 0.9691, 0.143, 0.8823], ["La", 0.2074, 0.1517, 0.8402], ["O", 0.3957, 0.8832, 0.9754], ["Hf", 0.4833, 0.7523, 0.7084], ["O", 0.7359, 0.5271, 0.9378], ["O", 0.1301, 0.8587, 0.7564], ["O", 0.0573, 0.5585, 0.4914], ["Hf", 0.7611, 0.8937, 0.797], ["O", 0.2253, 0.5121, 0.7481], ["O", 0.7125, 0.8841, 0.7346], ["O", 0.5298, 0.0351, 0.4914], ["O", 0.4288, 0.5287, 0.8231], ["O", 0.0608, 0.6527, 0.5949], ["O", 0.5822, 0.8601, 0.8153], ["La", 0.3556, 0.0094, 0.5299], ["Hf", 0.5539, 0.1573, 0.6206], ["O", 0.4178, 0.9048, 0.7296], ["Hf", 0.7566, 0.6984, 0.7196], ["O", 0.2021, 0.2834, 0.8955], ["O", 0.6942, 0.1021, 0.6577], ["Hf", 0.5108, 0.0297, 0.8272], ["O", 0.6724, 0.6, 0.8534], ["La", 0.8687, 0.5478, 0.63], ["O", 0.8916, 0.3835, 0.8844], ["La", 0.9757, 0.8433, 0.6218], ["O", 0.0522, 0.2068, 0.7943], ["Hf", 0.0922, 0.5252, 0.5499], ["O", 0.9711, 0.8458, 0.9497], ["O", 0.8511, 0.9025, 0.4732], ["La", 0.4175, 0.4274, 0.556], ["O", 0.8586, 0.3046, 0.6495], ["Hf", 0.5046, 0.8559, 0.9235], ["O", 0.4881, 0.0203, 0.5915], ["O", 0.2321, 0.3181, 0.7084], ["La", 0.2771, 0.6716, 0.6234], ["Hf", 0.5269, 0.686, 0.8179], ["O", 0.3873, 0.3782, 0.4764], ["O", 0.479, 0.1271, 0.7709], ["La", 0.7996, 0.3281, 0.541], ["O", 0.5414, 0.3855, 0.8899], ["Hf", 0.0286, 0.0115, 0.9283], ["La", 0.8527, 0.1948, 0.8163], ["La", 0.2375, 0.2504, 0.961], ["O", 0.7462, 0.1797, 0.4899], ["Hf", 0.1095, 0.1813, 0.5427], ["O", 0.9353, 0.4598, 0.5698], ["O", 0.1057, 0.9597, 0.876], ["La", 0.6397, 0.0816, 0.7257], ["Hf", 0.6498, 0.6277, 0.5389], ["O", 0.3535, 0.729, 0.7917], ["Hf", 0.7075, 0.4344, 0.8802], ["O", 0.2694, 0.5911, 0.5481], ["O", 0.0227, 0.0803, 0.5007], ["O", 0.8496, 0.7244, 0.7748], ["O", 0.1905, 0.0335, 0.9561], ["O", 0.7462, 0.6823, 0.5885], ["O", 0.671, 0.8735, 0.942], ["Hf", 0.879, 0.2369, 0.9236], ["O", 0.9596, 0.6373, 0.874], ["O", 0.2383, 0.0667, 0.7621], ["La", 0.3016, 0.9789, 0.6411], ["O", 0.5641, 0.8015, 0.5373], ["O", 0.7011, 0.1734, 0.5798], ["Hf", 0.1243, 0.348, 0.7638], ["O", 0.2522, 0.1784, 0.5002], ["O", 0.7144, 0.2408, 0.8978], ["O", 0.482, 0.6288, 0.581], ["O", 0.4932, 0.5907, 0.4969], ["O", 0.7816, 0.2343, 0.7427], ["O", 0.8112, 0.9591, 0.5923], ["La", 0.0778, 0.6681, 0.7202], ["Hf", 0.2953, 0.8967, 0.7731], ["La", 0.0248, 0.8283, 0.8306], ["O", 0.0216, 0.2599, 0.7133], ["O", 0.6134, 0.1227, 0.9692], ["O", 0.4631, 0.1927, 0.852], ["O", 0.7496, 0.6654, 0.4912], ["Hf", 0.5457, 0.2003, 0.909], ["O", 0.0929, 0.6598, 0.7951], ["Hf", 0.8447, 0.1228, 0.6227], ["O", 0.8263, 0.8403, 0.8534], ["La", 0.5009, 0.3411, 0.8002], ["O", 0.4431, 0.2626, 0.9552], ["O", 0.6413, 0.4533, 0.5477], ["La", 0.6057, 0.8271, 0.6112], ["La", 0.8044, 0.7266, 0.9118], ["O", 0.1267, 0.4411, 0.8234], ["O", 0.8672, 0.3491, 0.9787], ["O", 0.2676, 0.4635, 0.9527], ["O", 0.0259, 0.4862, 0.6732], ["La", 0.0459, 0.0505, 0.7286], ["O", 0.4722, 0.7434, 0.8776], ["O", 0.8486, 0.0603, 0.9453], ["La", 0.0943, 0.4848, 0.8987], ["O", 0.4589, 0.3468, 0.7254], ["O", 0.2903, 0.2847, 0.7865], ["O", 0.961, 0.1944, 0.5794], ["Hf", 0.3965, 0.7183, 0.5317], ["O", 0.5108, 0.6909, 0.9563], ["La", 0.4197, 0.5509, 0.9099], ["Hf", 0.3419, 0.1785, 0.7266], ["O", 0.8995, 0.7302, 0.6794], ["O", 0.5235, 0.0167, 0.8938], ["O", 0.2829, 0.4611, 0.6417], ["O", 0.6325, 0.724, 0.675], ["O", 0.3449, 0.9696, 0.8277], ["O", 0.9118, 0.987, 0.7885], ["Hf", 0.8694, 0.357, 0.7109], ["O", 0.4627, 0.289, 0.6017]]}, "definitions": "The barrier for holes is the channel's valence edge less the insulator's, and that for electrons is the insulator's conduction edge less the channel's. By our own rule, the glass's valence edge passes over one filled level for every 20 anions, which in oxides usually puts it 0.2 to 0.7 eV under the highest, and with nitrogen can put it further. Its conduction edge passes over up to as many empty levels that are spread over fewer than ten atoms.", "run_times": ["r²SCAN and HSE06 on the channel's crystal in our DFT code (8 atoms): 46 s on 16 vCPUs (Intel Xeon).", "melt, quench and vibrations of the glass with PET-MAD, 6 runs (99 atoms): 818 to 2,254 s each on 4 vCPUs (AMD EPYC, Intel Xeon).", "r²SCAN relaxation of the glass in our DFT code, 6 runs (99 atoms): 129 to 934 s each on 16 vCPUs (AMD EPYC, Intel Xeon).", "levels of the glass in our DFT code, once with HSE06 and twice with dielectric-dependent PBE0, 6 runs (99 atoms): 466 to 1,230 s each on 16 vCPUs (AMD EPYC, Intel Xeon).", "melt and quench of the insulator on the channel with PET-MAD, 10 runs (221 atoms): 683 to 1,491 s each on 16 vCPUs (AMD EPYC, Intel Xeon).", "r²SCAN relaxation of the stack in our DFT code, 10 runs (221 atoms): 325 to 814 s each on 16 vCPUs (AMD EPYC, Intel Xeon)."]}